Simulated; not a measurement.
{"formula": "Cu4Zn5", "space_group": "I4/mmm", "property": "optical response and colour of a metal", "method": {"name": "r²SCAN", "program": "dft", "known_error": "In our tests on 21 metals, its reflectance near 633 nm missed the measured one by 4 percentage points in the median, but by 19 to 28 in copper, TiN and AuAl₂, and in an earlier test by 38 in VN."}, "notes": ["The spectrum is that of independent particles, without local fields or spin–orbit coupling. The free electrons' damping isn't calculated, but taken as 0.1 eV. The transitions between bands are smeared by 0.1 eV, and their lifetimes, which would smooth peaks and dips, are left out.", "A reflectance is a flat surface's at normal incidence, and the colour is that of its mirror reflection in daylight. They and ε are means over polarisations. The film is free-standing and has that mean ε, and the sunlight is AM1.5G. The sphere is far smaller than the wavelength, and a value for a range is a mean over photon energy.", "r²SCAN puts the filled d bands of Cu too high, so any transitions from them begin too low, in a true metal by some tenths of an eV.", "The lowest plasmon is taken as the first energy at which ε₁ rises through zero with an ε₂ under 2, or under 5 if that zero is sharp. The strongest peak of energy loss can lie far higher. Over 8 eV ε₁ often grazes zero, so the plasmon can be many eV wide, and another zero could have counted. Its energy hasn't been tested against measurement."], "structure": {"cell": {"a": 7.727, "c": 3.808}, "sites": [["Cu", "8i", 0.3356, 0, 0], ["Zn", "2a", 0, 0, 0], ["Zn", "8h", 0.3305, 0.3305, 0]], "relaxed_in": "r²SCAN", "starting_structure": "a calculated one from the Alexandria database"}, "values": {"unscreened_plasma_energy_of_free_electrons_eV": 9.4, "least_unscreened_plasma_energy_over_polarisations_eV": 9.29, "polarisation_of_plasmon_and_onset": "none, as they are those of the mean ε", "lowest_plasmon_eV": 12.25, "interband_onset_eV": null, "reflectance_percent": {"450 nm": 63, "550 nm": 66, "633 nm": 68, "650 nm": 68}, "permittivity_at_633_nm": {"ε1": -11, "ε2": 14}, "interband_ε2": {"0.5 eV": 31, "0.75 eV": 8.9, "1 eV": 4.0, "1.25 eV": 1.7, "1.5 eV": 1.4, "2 eV": 13, "3 eV": 11, "5 eV": 5.4}, "plasmonic_quality_−ε1/ε2_at_633_nm": 0.82, "colour_CIELAB": {"L*": 85, "a*": 1, "b*": 2, "C*": 3}, "sunlight_absorbed_by_an_opaque_piece_percent": 20, "daylight_through_a_10_nm_film_percent": 27, "width_of_hyperbolic_range_eV": 0.0, "absorption_of_a_small_sphere_in_water_um2_per_um3": {"400 to 700 nm": 17, "700 to 1350 nm": 1.8}, "mean_interband_ε2_from_800_to_2500_nm": 6.8}, "ground_state": {"method": "r²SCAN", "program": "dft", "energy_above_hull_meV_per_atom": 48, "magnetic_order": "none"}, "notes_on_the_results": {"notes": ["The free electrons' plasma energy is 9.40 eV (9.5 across c and 9.3 along c). With the transitions between bands, the lowest plasmon lies at 12.25 eV, where the mean ε₁ rises through zero and ε₂, with the free electrons' part, is 1.2.", "Up to 8 eV, the mean ε₂ of the transitions between bands has a local peak of 13 at 2.1 eV. It is already over 1 at 0.3 eV, the lowest energy that is looked at, so no onset is given. A clear window, in which it stays under 1 just above the plasmon, is looked for only where the plasmon lies under 5 eV.", "At 633 nm, depending on the polarisation, it reflects 69% across c and 66% along c, a contrast of 3 points.", "The absorption of a small sphere of it in water has no strong, clear peak between 0.5 and 5 eV, but rises to 95 μm² per μm³ by 5 eV. The sphere's plasmon needs ε₁ near −3.5 and a small ε₂.", "The remaining notes are on the crystal's structure and ground state.", "Another structure of this formula, one from Alexandria in space group I4/mmm too but with its atoms arranged differently, lies 12 meV per atom below the crystal."]}, "run_times": {"this_property": ["r²SCAN single point with independent-particle optics (9 atoms, 648 k-points, 107 bands, k·p interpolation between the k-points): 2.0 min on 4 vCPUs (Intel Xeon)."]}}